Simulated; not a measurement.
{"formula": "TiAuB", "space_group": "Cmcm", "property": "plasma frequency and Fermi velocity", "method": {"name": "r²SCAN", "program": "The DFT code and BoltzTraP2 26.3.1", "known_error": "In our tests on 28 metals, its plasma frequencies missed the measured ones by 13% in the median and were mostly too high, most of all in the magnets Fe and FeSn, at 1.7 and 2.6 times the measured."}, "notes": ["BoltzTraP2 interpolated the bands from 460 irreducible k-points. The sums over the Fermi surface are at 300 K, without spin–orbit coupling. The plasma frequency is Drude's, unscreened. All electrons are taken to have one mean free path λ, which isn't calculated. Correlations that make electrons heavier are left out."], "values": {"plasma_frequency_eV": 4.28, "rms_fermi_velocity_1e5_m_per_s": 4.87, "resistivity_times_mean_free_path_1e-16_ohm_m2": 14.3, "lowest_plasma_frequency_eV": 2.39, "highest_plasma_frequency_eV": 5.51, "resistivity_times_mean_free_path_along_best_axis_1e-16_ohm_m2": 8.12, "resistivity_times_mean_free_path_along_worst_axis_1e-16_ohm_m2": 38.5}, "structure": {"cell": {"a": 3.36, "b": 14.539, "c": 3.094}, "sites": [["Ti", "4c", 0, 0.0821, 0.25], ["Au", "4c", 0, 0.3078, 0.25], ["B", "4c", 0, 0.471, 0.25]], "relaxed_in": "r²SCAN", "starting_structure": "a calculated one from the Alexandria database"}, "ground_state": {"method": "r²SCAN", "program": "dft", "energy_above_hull_meV_per_atom": 84, "magnetic_order": "none"}, "notes_on_the_results": {"notes": ["The plasma frequency is 5.51 eV along a, 4.34 along c and 2.39 along b, with a root mean square of 4.28. On their own k-mesh, these sums have 0.37 states per eV and atom at the Fermi level.", "The resistivity times λ is 8.12 × 10⁻¹⁶ Ω m² along a, 16.4 along c and 38.5 along b, with a harmonic mean of 14.3."]}, "run_times": {"this_property": ["r²SCAN single point with band energies, 2 runs (6 atoms, 576 k-points): 11 s (bands at 194 k-points) and 29 s (bands at 320 k-points) on 4 vCPUs (AMD EPYC).", "r²SCAN single point with band energies (6 atoms, 576 k-points, bands at 460 k-points): 4 s on 16 vCPUs (AMD EPYC).", "BoltzTraP2, band interpolation and Boltzmann transport, 2 runs (6 atoms): 9 s (3 bands, 194 irreducible k-points) and 10 s (4 bands, 460 irreducible k-points) on 4 vCPUs (AMD EPYC).", "Together these used 5.0 vCPU-minutes."]}}